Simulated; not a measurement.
{"formula": "Ta2CoSi2", "space_group": "C2/m", "property": "magnetic moments under pressure", "method": {"name": "r²SCAN, from cells of slightly less and more volume with the shape and atoms relaxed, at 0 K", "program": "dft", "known_error": "In our tests of r²SCAN on three strongly magnetic metals, the net moment's fall with pressure was within 12% of the measured one in two of them, but three times too small in YFe₂, and in 29 crystals whose d ln m/d ln V was 1 or more, another meta-GGA found no magnetic order in half, and typically differed by a factor of two in the rest."}, "notes": ["The values leave out spin–orbit coupling.", "The remaining notes are on the crystal's structure and ground state.", "r²SCAN puts the magnetic metals Cr, Fe and Co too low in energy beside many of their compounds, so one that has been made can seem unstable, most of all where that element is among its competing phases.", "r²SCAN can give a metal moments that are too large, or that the real one lacks, and can choose the wrong order."], "structure": {"cell": {"a": 9.585, "b": 3.675, "c": 9.029, "beta": 118.84}, "sites": [["Ta", "4i", 0.0152, 0, 0.1792], ["Ta", "4i", 0.1919, 0, 0.6027], ["Co", "4i", 0.286, 0, 0.1343], ["Si", "4i", 0.357, 0, 0.9322], ["Si", "4i", 0.4821, 0, 0.6195]], "relaxed_in": "r²SCAN", "starting_structure": "a calculated one from the Alexandria database"}, "values": {"log_moment_slope_with_log_volume": 3.99, "hydrostatic_bulk_modulus_GPa": 229}, "ground_state": {"method": "r²SCAN", "program": "dft", "energy_above_hull_meV_per_atom": 37, "magnetic_order": "antiferromagnetic"}, "notes_on_the_results": {"notes": ["With 2% less and more volume (steps of 0.02 in ln V), and the shape and atoms relaxed, in the same magnetic order, the pressure changes by +4.78 and −4.38 GPa, which is a bulk modulus of 229 GPa. Each 1% of volume changes a by 0.34%, b by 0.36% and c by 0.33%, and the angles too.", "The integral of the spin density's size, which is 0.17 μB per atom, changes by −8.23% when squeezed and by +7.75% when stretched, so d ln m/d ln V is 3.99."]}, "run_times": {"this_property": ["r²SCAN relaxation in a fixed cell, 7 runs (20 atoms, 320 k-points, spin-polarised): from 41 s (3 steps) to 1.7 min (4 steps) on 16 vCPUs, summing to 7.4 min."]}}